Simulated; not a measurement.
{"series": "recombinative desorption, as the site changes (reaction: Cl* + H* → HCl(g); crystal: Si₀.₅Ge₀.₅; face: (001)-2×1; cover of the other sites: H; site's atoms: Si and Ge; strain: that of growth on Si)", "what_changes": "the site", "about": "These values are gathered from the members' own records, and the series may have further members that aren't given here. A pair of members is compared in the methods that have both. The methods disagree on it if two put it in opposite orders, each by more than any stated margin, and it's otherwise too close to tell if one is within that margin. Signs are counted likewise. A percentage is null where the mean size is within the margin. Agreement between methods doesn't show that they're right.", "quantities": [{"quantity": "the reaction energy, in eV", "methods_and_checks": [{"for": ["at neighbouring atoms of two dimers in one row (Si–Cl and Ge–H)"], "about": "Plane-wave PAW DFT on slabs in the DFT code, with no zero-point terms. A learned potential proposed the structures, r²SCAN+rVV10 converged them, and any other method is a single point on those. This sort of step missed our check against measurements. Against 6 measured barriers to the desorption of H₂ from Si, Ge and diamond, and of HCl and HBr from Ge, with zero-point terms added and the lowest of our mechanisms for each, r²SCAN+rVV10 was off by 0.33 eV on average (15% of their mean size), and too high in 4. On the same structures the error was 0.34 eV (15%) in HSE06-D3(BJ), 0.43 eV (19%) in rev-vdW-DF2, 0.49 eV (21%) in RPBE. Of 8 differences over 0.3 eV between those cases, r²SCAN+rVV10 had the right sign in 8, and was off by 0.63 eV (39%) on average. Most of the references rest on desorption peaks with an assumed prefactor, and are uncertain by about 15%. The largest misses, on diamond, are each for one mechanism. RPBE has no dispersion term, so can put a state that dispersion binds, as it does a large adsorbed molecule, far too high. The methods' agreement is therefore also counted without it."}, {"for": ["at the two atoms of one dimer (Si–Cl and Ge–H)"], "about": "Plane-wave PAW DFT on slabs in the DFT code, with no zero-point terms. A learned potential proposed the structures, r²SCAN+rVV10 converged them, and any other method is a single point on those. This sort of step missed our check against measurements. Against 6 measured barriers to the desorption of H₂ from Si, Ge and diamond, and of HCl and HBr from Ge, with zero-point terms added and the lowest of our mechanisms for each, r²SCAN+rVV10 was off by 0.33 eV on average (15% of their mean size), and too high in 4. On the same structures the error was 0.34 eV (15%) in HSE06-D3(BJ), 0.43 eV (19%) in rev-vdW-DF2, 0.49 eV (21%) in RPBE. Of 8 differences over 0.3 eV between those cases, r²SCAN+rVV10 had the right sign in 8, and was off by 0.63 eV (39%) on average. Most of the references rest on desorption peaks with an assumed prefactor, and are uncertain by about 15%. The largest misses, on diamond, are each for one mechanism. RPBE has no dispersion term, so can put a state that dispersion binds, as it does a large adsorbed molecule, far too high. The methods' agreement is therefore also counted without it. A value “on a cluster” is a hybrid's on the slab, corrected to the named method on a cluster that is cut from it, and so isn't independent of that hybrid's."}], "members": [{"member": "at neighbouring atoms of two dimers in one row (Si–Cl and Ge–H)", "note": "Its own record lists a doubt.", "r²SCAN+rVV10": 2.93, "HSE06-D3(BJ)": 2.94, "rev-vdW-DF2": 2.78, "RPBE": 2.45}, {"member": "at the two atoms of one dimer (Si–Cl and Ge–H)", "r²SCAN+rVV10": 2.63, "HSE06-D3(BJ)": 2.59, "rev-vdW-DF2": 2.24, "RPBE": 1.92, "ωB97M-V on a cluster": 2.68}], "agreement": {"margin": 0.03, "all methods but RPBE and ωB97M-V on a cluster": {"on_each_member's_sign": {"agree": 2, "disagree": 0}, "on_each_pair's_order": {"agree": 1, "disagree": 0}}, "all methods": {"on_each_member's_sign": {"agree": 2, "disagree": 0}, "on_each_pair's_order": {"agree": 1, "disagree": 0}}, "HSE06-D3(BJ) against r²SCAN+rVV10": {"on_each_member's_sign": {"agree": 2, "disagree": 0}, "on_each_pair's_order": {"agree": 1, "disagree": 0}, "mean_difference": -0.015, "mean_absolute_difference_as_percent_of_the_mean_size": 0.9, "mean_absolute_difference_in_changes_between_members_as_percent_of_their_mean_size": 16.7}, "rev-vdW-DF2 against r²SCAN+rVV10": {"on_each_member's_sign": {"agree": 2, "disagree": 0}, "on_each_pair's_order": {"agree": 1, "disagree": 0}, "mean_difference": -0.27, "mean_absolute_difference_as_percent_of_the_mean_size": 9.7, "mean_absolute_difference_in_changes_between_members_as_percent_of_their_mean_size": 80.0}, "RPBE against r²SCAN+rVV10": {"on_each_member's_sign": {"agree": 2, "disagree": 0}, "on_each_pair's_order": {"agree": 1, "disagree": 0}, "mean_difference": -0.595, "mean_absolute_difference_as_percent_of_the_mean_size": 21.4, "mean_absolute_difference_in_changes_between_members_as_percent_of_their_mean_size": 76.7}}}]}